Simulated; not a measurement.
{"formula": "YSc2As3", "space_group": "P-3m1", "property": "Bader charges", "method": {"name": "r²SCAN, with Bader's analysis of the density", "program": "our DFT code", "known_error": "In our tests on over 100 crystals, our DFT code's and VASP's mean charges of an element differed by 0.01 e in the median, and by about 0.3 e at most, in perchlorates, where our DFT code's match a calculation with all the electrons."}, "notes": ["Sites are numbered by element in the order of the structure's list, and are given only where an element's atoms differ by 0.05 e or more.", "A Bader charge is not an oxidation state: in a salt it's usually smaller, and in an alloy it also counts how the atoms share the space.", "Our own script averages the atoms' charges, and gives any maximum of the density on a bond between two like atoms of a non-metal or metalloid to those atoms.", "Electrons between the atoms, as in an electride, count as an atom's unless the density has a maximum there."], "values": {"mean_charges_e": {"Y": 1.8, "Sc": 1.69, "As": -1.73}, "charges_of_unlike_sites_e": {"As1": -1.69, "As2": -1.74}, "mean_basin_volumes_Å3": {"Y": 15.2, "Sc": 11.2, "As": 31.2}}, "structure": {"cell": {"a": 3.958, "c": 9.682}, "sites": [["Y", "1a", 0, 0, 0], ["Sc", "2d", "1/3", "2/3", 0.3393], ["As", "1b", 0, 0, 0.5], ["As", "2d", "1/3", "2/3", 0.82]], "relaxed_in": "r²SCAN", "starting_structure": "a calculated one from the Open Quantum Materials Database"}, "ground_state": {"method": "r²SCAN", "program": "our DFT code", "energy_above_hull_meV_per_atom": 16, "magnetic_order": "none"}, "run_times": {"this_property": ["Our DFT code, r²SCAN single point with Bader charges (6 atoms, 845 k-points): 14 s on 4 vCPUs (AMD EPYC)."]}}